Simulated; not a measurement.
{"formula": "Mg2Nb2O7", "space_group": "P-1", "property": "Seebeck coefficient against doping and temperature", "of": {"carriers": "electrons"}, "method": {"name": "Boltzmann equation at a constant relaxation time, on r²SCAN's bands with spin–orbit coupling", "program": "The DFT code and BoltzTraP2 26.3.1", "known_error": "In our only tests with gaps over 1 eV in r²SCAN, on three oxides and TiCoSb, whose gaps reach 2.2 eV, it fell short of all 14 measured coefficients, typically by a third. Our checks add no k-points between the lines that a note describes, so a value can occasionally be off by several times what they show, above all where many bands cross near an edge, as in a supercell."}, "notes": ["Each mass is that of one parabolic band with as many electrons and the same conductivity or Seebeck coefficient.", "The values without an axis are for grains of all orientations side by side. In so low a symmetry the axes are the conductivity's principal ones, which are found anew at each doping and temperature.", "While one sign of carrier conducts, the coefficient depends on how the relaxation time changes with energy, and not on its length. The second set of values has scattering in proportion to the density of states, which in doped crystals missed measurements by more, nearly always falling short, and sometimes had the wrong sign.", "Doping only moves the Fermi level in the static crystal's bands, which is crude at 10²¹ per cm³. Phonon drag and polarons are left out, and whether the crystal can be so doped or so heated isn't calculated.", "The remaining notes are on the crystal's structure and ground state.", "In a wide-gap oxide of Ti, V, Nb, Ta, Mo or W, the gap in r²SCAN is typically 0 to 15% below the measured edge of absorption, by our tests."], "caution": "Some of these results are doubtful; see the notes after them.", "structure": {"cell": {"a": 5.276, "b": 5.391, "c": 10.373, "alpha": 103.7, "beta": 95.19, "gamma": 100.25}, "sites": [["Mg", "2i", 0.0057, 0.2912, 0.0861], ["Mg", "2i", 0.0092, 0.2887, 0.5722], ["Nb", "2i", 0.3737, 0.3167, 0.8563], ["Nb", "2i", 0.4283, 0.2435, 0.3625], ["O", "2i", 0.1462, 0.4675, 0.7615], ["O", "2i", 0.1606, 0.0787, 0.9183], ["O", "2i", 0.1466, 0.0655, 0.4165], ["O", "2i", 0.2765, 0.5653, 0.5042], ["O", "2i", 0.291, 0.5966, 0.0227], ["O", "2i", 0.3356, 0.3664, 0.2194], ["O", "2i", 0.4418, 0.0598, 0.7056]], "relaxed_in": "r²SCAN", "starting_structure": "a guess, made by putting other elements into another crystal's structure, and relaxing or resizing it with learned potentials"}, "values": {"net_doping_per_cm3": [1e+18, 1e+19, 1e+20, 1e+21], "seebeck_coefficient_microvolt_per_K": {"300 K": [-706, -508, -311, -127], "600 K": [-774, -575, -377, -180], "900 K": [-807, -609, -410, -212]}, "seebeck_coefficient_with_scattering_by_density_of_states_microvolt_per_K": {"300 K": [-662, -464, -268, -85], "600 K": [-739, -540, -342, -147], "900 K": [-789, -591, -392, -198]}, "seebeck_coefficient_by_axis_microvolt_per_K": {"best conducting": {"300 K": [-705, -507, -311, -137], "600 K": [-784, -586, -388, -193], "900 K": [-818, -620, -421, -223]}, "second": {"300 K": [-698, -500, -301, -103], "600 K": [-751, -552, -354, -154], "900 K": [-785, -587, -388, -189]}, "third": {"300 K": [-729, -531, -334, -144], "600 K": [-778, -579, -381, -179], "900 K": [-804, -606, -407, -206]}}, "conductivity_over_relaxation_time_1e18_per_ohm_m_s": {"300 K": [0.0048, 0.048, 0.47, 3.8], "600 K": [0.0028, 0.028, 0.28, 2.4], "900 K": [0.0019, 0.019, 0.19, 1.7]}, "conductivity_over_relaxation_time_by_axis_1e18_per_ohm_m_s": {"best conducting": {"300 K": [0.0075, 0.075, 0.73, 5.9], "600 K": [0.0046, 0.046, 0.46, 4.1], "900 K": [0.0033, 0.033, 0.33, 3.1]}, "second": {"300 K": [0.0049, 0.049, 0.47, 3.7], "600 K": [0.0025, 0.025, 0.24, 2.0], "900 K": [0.0015, 0.015, 0.15, 1.3]}, "third": {"300 K": [0.0021, 0.021, 0.2, 1.9], "600 K": [0.0014, 0.014, 0.13, 1.2], "900 K": [0.00093, 0.0093, 0.092, 0.84]}}, "fermi_level_above_the_conduction_band_bottom_eV": {"300 K": [-0.16, -0.1, -0.04, 0.04], "600 K": [-0.38, -0.26, -0.14, -0.01], "900 K": [-0.61, -0.43, -0.25, -0.07]}, "conductivity_mass_in_electron_masses": {"300 K": [5.8, 5.9, 6.0, 7.4], "600 K": [9.9, 10, 10, 12], "900 K": [15, 15, 15, 16]}, "seebeck_mass_in_electron_masses": {"300 K": [5.2, 5.2, 5.2, 4.9], "600 K": [4.4, 4.4, 4.3, 4.0], "900 K": [3.8, 3.8, 3.8, 3.5]}, "highest_power_factor_over_relaxation_time_1e10_W_per_m_K2_s": {"300 K": 6.8, "600 K": 8.0, "900 K": 7.8}, "doping_at_that_power_factor_per_cm3": {"300 K": 5e+20, "600 K": 9e+20, "900 K": 1e+21}, "seebeck_coefficient_at_that_power_factor_microvolt_per_K": {"300 K": -176, "600 K": -193, "900 K": -212}, "gap_of_these_bands_eV": 3.91}, "ground_state": {"method": "r²SCAN", "program": "dft", "energy_above_hull_meV_per_atom": 45, "magnetic_order": "none"}, "notes_on_the_results": {"notes": ["The electrons are so heavy that they may hop rather than move in bands, which the calculation assumes.", "The bands have a gap of 3.91 eV, against a gap of 3.92 eV without spin–orbit coupling.", "Within 0.3 eV of their bottom, the conduction bands have minima at a point near k = (0.06, 0.39, −0.56) (2 valleys), at the zone-boundary point k = (0, 0.5, −0.5) (one valley, 0.08 eV higher) and at a point near k = (0.14, −0.07, 0.44) (2 valleys, 0.30 eV higher). Here k is in the reciprocal axes of the conventional cell. Valleys with a barrier of under 15 meV between them count as one. Where two bands cross, the interpolation can make the crossing look like a valley.", "The sums count the calculated bands' states within 1.2 eV of the band edges, with BoltzTraP2's limit on the Fermi function's argument (fd._FD_XMAX) set to 60. For the second set, our script finds the mean squared velocity at each energy in bins of 0.005 meV, on up to eight randomly shifted k-meshes.", "BoltzTraP2 interpolated the bands from 996 k-points that symmetry leaves distinct, and misses further points near the edges by about 1 meV. The crystal's lattice planes lie up to 10.0 Å apart, so each k-point near a band edge was put on a line of 16 across the zone, at right angles to those planes. As a check, the sums were repeated with lines of half as many, and with a Fourier series that is smoother from one line to the next, each time with other random shifts. That changes the given tables of Seebeck coefficients and conductivities by 1% or less, with a coefficient's size taken as at least 86 μV/K and at most 500.", "The highest power factor is sought among the dopings of 10¹⁷ to 10²¹ per cm³ that give the coefficient the carriers' own sign, and leave the Fermi level within 0.5 eV of the gap. At 900 K it is still rising at one of those limits.", "The remaining notes are on the crystal's structure and ground state.", "The crystal's relaxation moved far from the starting structure."]}, "run_times": {"this_property": ["r²SCAN+SOC single point with band energies, 2 runs (22 atoms, 40 k-points): 47 s (bands at 82 k-points) and 47 s (bands at 84 k-points) on 16 vCPUs (AMD EPYC).", "r²SCAN+SOC single point with band energies, 4 runs (22 atoms, 40 k-points, bands at 217 k-points): 78 s to 3.3 min each on 16 vCPUs (Intel Xeon), summing to 8.6 min.", "BoltzTraP2, band interpolation and Boltzmann transport, 3 runs (22 atoms, 19 bands): from 31 s (500 irreducible k-points) to 49 s (996 irreducible k-points) on 4 vCPUs (AMD EPYC), summing to 2.1 min.", "BoltzTraP2, band interpolation and search for valleys (22 atoms, 19 bands, 134 irreducible k-points): 2 s on 4 vCPUs (AMD EPYC).", "Together these used 2.9 vCPU-hours."]}}